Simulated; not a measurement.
{"formula": "KAg2PS4", "space_group": "I-42m", "property": "elastic stiffness", "method": {"name": "r²SCAN, from the stresses under strains of about 1% with the atoms relaxed, at 0 K", "program": "dft", "known_error": "In our tests of r²SCAN on semiconductors and insulators without moments, the bulk modulus was typically 6% from the measured one (167 crystals), and the shear modulus 4%, mostly too high (57)."}, "notes": ["The constants are the independent ones, in Voigt's notation, with x along a and y in the plane of a and b.", "The first three moduli are a polycrystal's, as Hill's means of Reuss's and Voigt's bounds, and they give the sound speeds and the Debye temperature. The hydrostatic bulk modulus is a single crystal's, in the limit of zero pressure. The minimum conductivity is Cahill's estimate of what vibrations alone would carry in the same solid fully disordered, at high temperature, and isn't the crystal's.", "An elastically stable crystal can still have unstable vibrations.", "The remaining notes are on the crystal's structure and ground state.", "r²SCAN puts Cu's and Ag's filled d levels too high, so such a compound's gap is typically 0.6 to 1.1 eV too narrow, and can close."], "values": {"bulk_modulus_GPa": 41.9, "shear_modulus_GPa": 14.9, "young_modulus_GPa": 39.9, "poisson_ratio": 0.34, "elastically_stable": true, "elastic_constants_GPa": {"C11": 71.1, "C12": 47.9, "C13": 34.0, "C33": 38.7, "C44": 16.4, "C66": 25.7}, "density_g_per_cm3": 3.79, "hydrostatic_bulk_modulus_GPa": 38.0, "bulk_modulus_bounds_GPa": [38.0, 45.9], "shear_modulus_bounds_GPa": [13.7, 16.0], "universal_anisotropy_index": 1.1, "bulk_over_shear_modulus": 2.82, "young_moduli_along_x_y_z_GPa": [33.3, 33.3, 19.3], "linear_compressibilities_along_x_y_z_per_TPa": [2.05, 2.05, 22.2], "longitudinal_sound_speed_km_per_s": 4.04, "transverse_sound_speed_km_per_s": 1.98, "mean_sound_speed_km_per_s": 2.22, "debye_temperature_K": 234, "minimum_lattice_thermal_conductivity_W_per_m_K": 0.56}, "structure": {"cell": {"a": 6.632, "c": 8.247}, "sites": [["K", "2a", 0, 0, 0], ["Ag", "4d", 0, 0.5, 0.25], ["P", "2b", 0, 0, 0.5], ["S", "8i", 0.1813, 0.1813, 0.3601]], "relaxed_in": "r²SCAN", "starting_structure": "a measured one from the Crystallography Open Database"}, "ground_state": {"method": "r²SCAN", "program": "dft", "energy_above_hull_meV_per_atom": 0, "magnetic_order": "none"}, "run_times": {"this_property": ["r²SCAN relaxation in a fixed cell for the elastic constants, 2 runs (8 atoms, 5×5×5 k-mesh): 12 s (5 steps) and 21 s (6 steps) on 16 vCPUs (AMD EPYC).", "r²SCAN relaxation in a fixed cell for the elastic constants, 3 runs (8 atoms, 5×5×5 k-mesh): from 9 s (1 step) to 28 s (6 steps) on 4 vCPUs (AMD EPYC), summing to 65 s.", "Together these used 13 vCPU-minutes."]}}